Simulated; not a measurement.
{"formula": "Na2CrO4", "space_group": "Cmcm", "property": "surface energy and band edges", "of": {"face": "(0 1 0)", "termination": "half a plane of O, with Na at 0.58 Å beneath it as cut"}, "method": {"name": "r²SCAN on a slab, with HSE06 for the band edges that are marked so", "program": "dft", "known_error": "In our tests on ten faces, ionisation energies were on average 0.4 eV off in HSE06 and 0.8 in r²SCAN, and up to 1.1 and 1.7 too low (MgO), and seven faces' affinities 0.3 and 0.4 eV off on average, and up to 0.9 and 1.2; the surface energy is untested."}, "notes": ["The band edges are the crystal's own, and leave out the face's states in the gap.", "The cut leaves half of one plane on each side, and a face that ends in a whole plane can have very different values.", "The cut breaks 19.3 Na–O (2.34 to 2.96 Å) bonds per nm², for the two new faces together.", "The slab is bare and stoichiometric. A learned potential (PET-OMat) chose its cut and starting positions, from which r²SCAN relaxed it, with its middle held. A reconstruction may have been missed.", "The remaining notes are on the crystal's structure and ground state.", "In a chromate or an alkali metal's vanadate, the gap in r²SCAN can be too wide, as four were by 15 to 23% in our tests."], "values": {"surface_energy_J_per_m2": 0.33, "ionisation_energy_eV": 7.37, "electron_affinity_eV": 4.25, "ionisation_energy_hse06_eV": 8.13, "electron_affinity_hse06_eV": 3.85, "gap_at_face_eV": 2.83, "filled_surface_states_above_valence_top_eV": 0.28, "tensile_surface_stress_averaged_over_directions_N_per_m": 0.4, "outer_atoms_move_out_from_slab_middle_A": {"O": -0.12}}, "structure": {"cell": {"a": 5.839, "b": 9.152, "c": 7.085}, "sites": [["Na", "4a", 0, 0, 0], ["Na", "4c", 0, 0.3139, 0.25], ["Cr", "4c", 0, 0.6458, 0.25], ["O", "8f", 0, 0.2506, 0.5629], ["O", "8g", 0.2297, 0.5405, 0.25]], "relaxed_in": "r²SCAN", "starting_structure": "a measured one from the Crystallography Open Database", "slab": {"atoms": 70, "thickness_A": 22.9, "surface_cell": {"a": 5.84, "b": 7.08, "gamma": 90.0}}}, "ground_state": {"method": "r²SCAN", "program": "dft", "energy_above_hull_meV_per_atom": 0, "magnetic_order": "none"}, "run_times": {"this_property": ["The learned potential PET-OMat, first guess at the structure, which DFT may not use (14 atoms): 10 s on 4 vCPUs (Intel Xeon).", "The learned potential PET-OMat, screening and relaxations of candidate slabs, 3 runs (at most 128 atoms): from 2.4 min (1 face) to 14 min (13 faces) on 16 vCPUs, summing to 23 min.", "r²SCAN relaxation in a fixed cell (42 atoms, 9 k-points, cell with vacuum, 6 steps): 17 s on 16 vCPUs (Intel Xeon).", "r²SCAN single point, 3 runs: from 7 s (14 atoms, 72 k-points) to 40 s (42 atoms, 12 k-points, cell with vacuum) on 4 vCPUs (Intel Xeon), summing to 63 s.", "r²SCAN relaxation in a fixed cell, 5 runs (cell with vacuum): from 18 s (70 atoms, 9 k-points, 5 steps) to 89 s (140 atoms, 6 k-points, 7 steps) on 16 vCPUs (AMD EPYC), summing to 3.3 min.", "r²SCAN single point, 6 runs (cell with vacuum): from 15 s (70 atoms, 12 k-points) to 49 s (140 atoms, 6 k-points) on 16 vCPUs (AMD EPYC), summing to 2.7 min.", "r²SCAN single point, 2 runs: 22 s (28 atoms, 48 k-points) and 24 s (42 atoms, 6 k-points, cell with vacuum) on 4 vCPUs (AMD EPYC).", "r²SCAN single point with band energies, 3 runs (cell with vacuum): from 34 s (70 atoms, 12 k-points, bands at 22 k-points) to 1.7 min (140 atoms, 6 k-points, bands at 14 k-points) on 16 vCPUs (AMD EPYC), summing to 3.4 min.", "r²SCAN single point with band energies, 2 runs (14 atoms, bands at 1 k-point): 6 s (45 k-points) and 7 s (36 k-points) on 4 vCPUs (AMD EPYC).", "HSE06 single point with band energies (14 atoms, 36 k-points, bands at 3 k-points): 11 s on 16 vCPUs (AMD EPYC).", "HSE06 single point, 2 runs (6 k-points, cell with vacuum): 35 s (42 atoms) and 1.7 min (56 atoms) on 16 vCPUs (AMD EPYC).", "Together these used 9.5 vCPU-hours.", "These runs were for 3 cuts of its faces together."]}}